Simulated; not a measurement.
{"kind": "the pinning of a ferroelectric domain wall by a point defect", "material": "LiNbO₃", "phase": "the lithium niobate structure (R3c, on hexagonal axes), whose non-polar parent is R-3c", "condition": "on its own relaxed lattice", "wall": "180° wall on (11-20), the Y wall", "defect": "Zr in place of Nb, with a charge of −1", "site": "at (0, 0, 0) of the non-polar parent's rhombohedral cell", "method": "Plane-wave PAW DFT at 0 K, with no applied field and no zero-point energy, in our DFT code, whose builds are named with the runs below. The main method is r²SCAN+rVV10, on whose forces the structures were relaxed. The periodic cell has 220 sites and two walls, and is 28 Å long. Its vectors are held at the clean cell's, midway through a step. The defect repeats every 8.9 Å along the wall, one to 82 Å², and every energy is for that area. A uniform background balances its charge, with no correction. Its images make a charged sheet, whose field can attract a wall that is more polarisable than a domain. One wall was put at 4 places, 2.6 Å apart. At each, the defect began on its own site, wherever the switching had carried that, and its diffusion wasn't searched. Deep in a domain the defect lies 9.0 Å or more from either wall. Each time DFT relaxed it, the learned potential PET-MAD then relaxed 11 shaken copies, and DFT tried the lowest other forms that it found, and those from the wall's other places, if any. A wall's stated distance leaves out any slide or lean of under a fifth of a step. At its lowest place, the host's moves and any empty site count from a clean cell whose wall lies only about there, which can shift them by 0.1 Å or more. A climbing elastic band joins each place to the next. It began on the clean wall's path, and on another too where PET-MAD found a lower one from other orders of the moving rows. The values in r²SCAN, PBEsol, LDA and HSE06 are single points on the main method's structures, stretched to each one's own lattice, which tend to agree better than separate relaxations would. A step has separate humps for Li's and Nb's crossings, and the LDA's higher one can differ from the main method's, so no barrier is given in the LDA, and its energies at the bands' tops may lie under its own tops. Our DFT code's energies are on a shifted 2×2×1 k-mesh, at a cutoff of 540 eV (510 in HSE06). Its search for lower electronic states was on for each of those points, which were closed shells, without spin.", "numerical_checks": "For 55 cases in AlN, GaN and ZnO, a cell of 1.5 or 2 times the area, with longer columns, changed 54 bindings by 0.012 eV on average (7% of their mean size, and 0.15 eV at most, though some under 0.04 eV rose by half or more), and one by 0.22 eV, or 46% (GaN's N vacancy with a charge of +3, which took another form in the wider cell). But the barrier through the defect, less the clean wall's, fell in 46 of the 47 that have one, on average by about 100% of its mean size, and in nine enough to change its sign. For three defects in PbTiO₃, at 2.25 times the area, those two changes were 27% and 87%. For six at HfO₂'s Pbca wall, at twice the area, they were 7% and 104%, and for a charged vacancy the second changed sign. At another of HfO₂'s (010) walls three bindings fell by 8 to 38%, most for a charged vacancy that had held the wall partway through a step. So barriers, and such bindings, hold only for the cell that is named. Other walls of fluorites, and the niobates, hadn't been compared so. In 16 cases VASP's bindings on the same structures differed by 4% on average. Three times as many shaken copies changed none of 15 defects in AlN, HfO₂ and PbTiO₃ by over 1 meV, but shakes can miss a lower form altogether. Only fluorites can have had such starts, and the method says if they did. ", "series": ["The 180° wall on (11-20), the Y wall, in LiNbO₃, on its own relaxed lattice, with a defect at (0, 0, 0) of the non-polar parent's rhombohedral cell, in a supercell of 220 sites, changing the defect"], "lab_check": "No measured barrier or binding energy was found, nor any directly measured wall energy, so those are unchecked. The main method met all three marks on walls' structure, which were set beforehand. Across LiNbO₃'s Y wall Nb's shift changes by 55.5 pm, against an imaged 55 (1% more), and goes from −90% to +90% in 4.8 Å, against 2.6 to 5.2 (arXiv:1807.06525). The Y wall is 11% lower than the X wall, and is the one that real domains favour (as quoted in arXiv:1611.02059).", "frame": "The wall lies in the xy plane, with the domain A above it and B below, and a step moves it upwards, so that B grows. From the non-polar parent, A's cations are shifted against its anions towards +x, and B's towards −x, and at a 90° wall both towards +z as well. A row is a line of atoms along x.", "meanings": "The binding energy is how far the lowest of the wall's places lies below the defect deep in the domain that it prefers. It's about zero or negative for a defect that repels the wall. The highest climb is the largest rise from any place to a later one as the wall passes, where steps beyond those calculated are taken to have the clean barrier.", "binding_energy_eV": {"r²SCAN+rVV10": 0.073, "r²SCAN": 0.077, "PBEsol": 0.058, "LDA": 0.046, "HSE06": 0.08}, "energy_deep_in_B_less_that_deep_in_A_eV": {"r²SCAN+rVV10": 0.0, "r²SCAN": 0.001, "PBEsol": 0.003, "LDA": 0.003, "HSE06": 0.002}, "clean_wall's_barrier_eV": {"r²SCAN+rVV10": 0.212, "r²SCAN": 0.214, "PBEsol": 0.172}, "barrier_of_the_step_through_the_defect_upwards_and_downwards_eV": {"r²SCAN+rVV10": [0.123, 0.123], "r²SCAN": [0.114, 0.114], "PBEsol": [0.107, 0.107], "HSE06": [0.099, 0.099]}, "highest_climb_to_pass_the_defect_upwards_and_downwards_eV": {"r²SCAN+rVV10": [0.286, 0.286], "r²SCAN": [0.291, 0.29], "PBEsol": [0.232, 0.23], "HSE06": [0.301, 0.299]}, "as_the_wall_passes": {"states": ["defect deep in A", "wall 3.9 Å below the defect", "top of band 1", "wall 1.3 Å below the defect", "top of band 2", "wall 1.3 Å above the defect", "top of band 3", "wall 3.8 Å above the defect", "defect deep in B"], "energies_eV": {"r²SCAN+rVV10": [0.0, -0.048, 0.166, -0.073, 0.05, -0.073, 0.13, -0.047, 0.0], "r²SCAN": [0.0, -0.05, 0.16, -0.077, 0.038, -0.076, 0.114, -0.05, 0.001], "PBEsol": [0.0, -0.039, 0.139, -0.058, 0.049, -0.058, 0.111, -0.038, 0.003], "LDA": [0.0, -0.03, 0.13, -0.046, 0.074, -0.046, 0.135, -0.027, 0.003], "HSE06": [0.0, -0.051, 0.156, -0.08, 0.019, -0.08, 0.094, -0.052, 0.002]}}, "in_r²SCAN+rVV10": {"clean_wall_energy_mJ_per_m2": 174, "single_domain": {"lattice_Å": {"a": 5.117, "c": 13.838}, "change_of_polarisation_as_the_wall_passes_by_Berry_phases_µC_per_cm2": 165.4}, "deep_in_A": {"Zr in place of Nb": {"distances_to_the_nearest_counter_ions_Å": [2.01, 2.01, 2.02, 2.16, 2.16, 2.17], "Bader_charge": 2.68}, "furthest_move_of_a_host_atom": "O, by 0.14 Å"}, "deep_in_B": {"Zr in place of Nb": {"distances_to_the_nearest_counter_ions_Å": [2.01, 2.01, 2.02, 2.16, 2.17, 2.17], "Bader_charge": 2.68}, "furthest_move_of_a_host_atom": "O, by 0.14 Å"}, "at_the_lowest_of_the_wall's_places": {"Zr in place of Nb": {"distances_to_the_nearest_counter_ions_Å": [2.03, 2.04, 2.04, 2.1, 2.13, 2.14], "Bader_charge": 2.7}, "furthest_move_of_a_host_atom": "O, by 0.13 Å"}}, "from_the_last_filled_level_to_the_first_empty_one_on_the_k-mesh_deep_in_A_deep_in_B_and_at_the_lowest_place_eV": {"r²SCAN+rVV10": [3.59, 3.59, 3.52], "HSE06": [4.57, 4.57, 4.52], "with_the_walls_and_no_defect": {"r²SCAN+rVV10": 3.61, "HSE06": 4.6}}, "structure_in_r²SCAN+rVV10": {"about": "The atoms within 3.9 Å of the defect at the lowest of the wall's places, in Å from it.", "atoms": ["Zr 0.000 0.000 0.000", "O 1.022 1.613 -0.699", "O 0.987 -0.182 1.773", "O 1.140 -1.403 -0.956", "O -1.259 0.205 -1.669", "O -1.401 -1.433 0.717", "O -1.363 1.358 0.931", "Li -2.986 -0.021 0.029", "Li -0.637 -1.421 2.585", "Li -0.667 2.964 0.021", "Li 0.500 1.505 -2.606", "Li 1.653 1.504 2.571", "Li 1.696 -3.004 0.044", "Li -1.856 -1.435 -2.600", "O 0.967 -2.891 1.904", "O 0.965 3.140 1.553", "Nb 2.106 -1.502 -2.560", "O -1.248 -3.063 -1.628", "O -1.152 2.960 -1.932", "Nb -2.296 -2.932 0.007", "Nb 2.305 2.929 -0.030", "Nb 2.355 -1.379 2.545", "Nb -2.259 1.543 2.559", "O 1.199 -0.132 -3.559", "O 3.280 1.651 0.983", "O 3.295 -1.649 0.939", "O -1.376 0.190 3.572", "Nb -2.477 1.432 -2.586"]}, "run_times": ["r²SCAN+rVV10 relaxation of the unit cell in our DFT code, with starts or steps proposed by the learned potential PET-MAD, and its Berry phases (10 atoms): 77 s on 8 vCPUs (AMD EPYC).", "r²SCAN+rVV10 relaxations and elastic bands of a clean wall in our DFT code, with starts or steps proposed by the learned potential PET-MAD (110 atoms): 1,343 s on 8 vCPUs (AMD EPYC).", "r²SCAN+rVV10 single points in our DFT code, with a search for lower electronic states, 3 runs (110 to 220 atoms): 279 to 1,678 s each on 16 vCPUs (AMD EPYC, Intel Xeon).", "r²SCAN+rVV10 relaxations and elastic bands of the clean wall in the defect's cell, in our DFT code, with starts or steps proposed by the learned potential PET-MAD (220 atoms): 1,283 s on 32 vCPUs (AMD EPYC).", "r²SCAN+rVV10 relaxations of the defect with the wall at one place, in our DFT code, with starts or steps proposed by the learned potential PET-MAD, 6 runs (220 atoms): 200 to 648 s each on 16 vCPUs (AMD EPYC, Intel Xeon).", "r²SCAN+rVV10 relaxations in our DFT code, where the defect's forms at the wall's places differed, from each other's: 7 s on 16 vCPUs (Intel Xeon).", "r²SCAN+rVV10 elastic bands of one step of the wall, in our DFT code, with starts or steps proposed by the learned potential PET-MAD, 3 runs (220 atoms): 1,923 to 3,592 s each on 16 vCPUs (AMD EPYC, Intel Xeon).", "r²SCAN relaxation of the unit cell in our DFT code, with starts or steps proposed by the learned potential PET-MAD, and its Berry phases (10 atoms): 94 s on 8 vCPUs (AMD EPYC).", "r²SCAN single points in our DFT code, with a search for lower electronic states, 2 runs (220 atoms): 487 to 1,152 s each on 16 vCPUs (AMD EPYC).", "PBEsol relaxation of the unit cell in our DFT code, with starts or steps proposed by the learned potential PET-MAD, and its Berry phases (10 atoms): 50 s on 8 vCPUs (AMD EPYC).", "PBEsol single points in our DFT code, with a search for lower electronic states, 2 runs (220 atoms): 149 to 342 s each on 16 vCPUs (AMD EPYC, Intel Xeon).", "LDA relaxation of the unit cell in our DFT code, with starts or steps proposed by the learned potential PET-MAD, and its Berry phases (10 atoms): 43 s on 8 vCPUs (AMD EPYC).", "LDA single points in our DFT code, with a search for lower electronic states, 2 runs (220 atoms): 140 to 653 s each on 16 vCPUs (AMD EPYC, AMD EPYC 9755).", "HSE06 relaxation of the unit cell in our DFT code, with starts or steps proposed by the learned potential PET-MAD (10 atoms): 138 s on 8 vCPUs (AMD EPYC).", "HSE06 single points in our DFT code, with a search for lower electronic states (220 atoms): 99 s on one H200.", "HSE06 single points in our DFT code, with a search for lower electronic states (220 atoms): 156 s on one H100."]}